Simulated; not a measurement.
{"formula": "AgBi2Se3Cl", "space_group": "P2_1/m", "property": "point defect", "of": {"defect": "Pb on Bi's site", "site": ["Bi", "2e", 0.1912, 0.25, 0.9329]}, "method": {"name": "DD-RSH-CAM supercell at one k-point, with the atoms held where r²SCAN+rVV10 left them after a search in PBEsol, and corrected for its size", "program": "VASP 6.6.1, with our DFT code for the band gap and the permittivities, and pydefect 0.10.1 for the correction", "known_error": "Four deep acceptors' levels were 0.4 to 1.2 eV deeper than measured."}, "notes": ["Spin–orbit coupling is left out, and could move a level in the 6p shell of Pb by half an eV or more, though hardly one in its 6s shell.", "Only the nearest neighbours are listed, so longer bonds may be left out.", "A shallow level's depth isn't the hybrid's own, since the model takes its mass and permittivity from the study in r²SCAN.", "The remaining notes are on the crystal's structure and ground state.", "r²SCAN+rVV10 puts Cu's and Ag's filled d levels too high, so such a compound's gap is typically 0.6 to 1.1 eV too narrow, and can close.", "With spin–orbit coupling a gap in r²SCAN+rVV10 is usually too narrow, so it needn't be nearer the real one than the gap without."], "caution": "Some of these results are doubtful; see the notes after them.", "structure": {"cell": {"a": 8.025, "b": 4.105, "c": 11.145, "beta": 104.13}, "sites": [["Ag", "2e", 0.0488, 0.25, 0.4136], ["Bi", "2e", 0.1912, 0.25, 0.9329], ["Bi", "2e", 0.5334, 0.25, 0.3425], ["Se", "2e", 0.0458, 0.25, 0.151], ["Se", "2e", 0.2024, 0.25, 0.6649], ["Se", "2e", 0.69, 0.25, 0.5884], ["Cl", "2e", 0.5948, 0.25, 0.9021]], "relaxed_in": "r²SCAN+rVV10", "starting_structure": "a measured one from the Crystallography Open Database"}, "values": {"host_band_gap_eV": 1.17, "stable_charges": [0, -1], "transition_levels": [{"charges": "0/-1", "above_valence_band_eV": 0.0, "below_conduction_band_eV": 1.17, "kind": "shallow acceptor"}]}, "ground_state": {"method": "r²SCAN+rVV10", "program": "our DFT code", "energy_above_hull_meV_per_atom": 0, "magnetic_order": "none"}, "notes_on_the_results": {"notes": ["Charges from +1 to −1 were calculated, in a supercell of 56 atoms whose images lie 11.5 Å apart. There, at one mean-value k-point, away from Γ, VASP relaxed nine defect structures with PBEsol, and then, with r²SCAN+rVV10, the best at each charge that the defect held. A relaxation stops, often at its first step in the second functional, once it is predicted to gain under 4 meV more in the first or 8 meV in the second, and that gain is counted. One that runs out of steps may have up to 50 meV left. The size correction (after Kumagai and Oba) uses a static permittivity of 21 to 115 by axis. Of two sites it is on the one that is lowest at a charge of −1, by 0.12 eV in PBEsol. Its other charges were started only there, and on another site its levels may differ.", "VASP then ran DD-RSH-CAM on two of the defect's structures and on the perfect cell, with the atoms held. Those are the states that were stable in r²SCAN or might become so, and the hybrid hasn't tested any other charge. The valence-band top is the perfect cell's highest level, moved by r²SCAN's step from its k-point to the true top, and the gap of 1.2 eV is DD-RSH-CAM's by our DFT code. These values leave out spin–orbit coupling, which narrows the ground state's gap by 0.23 eV. DD-RSH-CAM's share of exact exchange falls from 100% at short range to 8% at long range, which is the inverse of the crystal's electronic permittivity, and is half way between at 0.4 Å.", "As the Fermi level rises through the gap, the defect's charge goes from 0 to −1. (0/−1) is shallow: no deeper state of its hole was found, and a hydrogen-like model with a calculated band mass of 0.56 free-electron masses binds it by under 0.01 eV. No positive state was found to be stable in the gap.", "Counting from the valence-band top, the study from r²SCAN+rVV10's energies, in HSE06's gap of 1.1 eV, has (0/−1) shallow, under 0.01 eV from the valence-band top by a hydrogen-like model.", "At a charge of −1, it has 4 Se at 2.96 to 3.09 Å and 3 Cl at 3.01 to 3.23 Å, where Bi had 4 Se at 2.80 to 3.01 Å and 3 Cl at 3.00 to 3.34 Å.", "In DD-RSH-CAM some of the charge is in a band at a charge of 0, so that state is left out.", "These further numbers aren't settled. A state at a charge of 0 isn't counted, since some of the charge is in a band. If it is counted, then by DD-RSH-CAM's own states, at 0 and −1, (0/−1) lies 0.01 eV inside the valence band. The energy of so spread a hole depends on the cell. At its one k-point, the perfect crystal's highest filled level lies 0.18 eV below the valence-band top, and the hole gains up to 0.13 eV by exchange with itself."]}, "run_times": {"this_property": ["Our DFT code, r²SCAN DFPT permittivity and Born charges with their ground state (14 atoms, 70 k-points, 270-point k-mesh for the density and further k-points of its own for the field's response): 3.1 min on 16 vCPUs (AMD EPYC).", "Our DFT code, RPA@r²SCAN dielectric matrix at one q-point with its ground state (14 atoms, 2 k-points, 1,485 empty bands, 150 eV screening cutoff): 44 s on 16 vCPUs (AMD EPYC).", "Our DFT code, DD-RSH-CAM single point, 2 runs (14 atoms, 48 k-points): 3.6 to 4.2 min each on 16 vCPUs (AMD EPYC).", "Our DFT code, DD-RSH-CAM's screened stand-in single point with band energies (14 atoms, 48 k-points, bands at 7 k-points): 5.8 min on 16 vCPUs (AMD EPYC).", "Our DFT code, r²SCAN single point (14 atoms, 30 k-points): 15 s on 4 vCPUs (AMD EPYC).", "Our DFT code, r²SCAN single point (14 atoms, 120 k-points): 10 s on 16 vCPUs (AMD EPYC).", "Our DFT code, r²SCAN single point with band energies, 2 runs (14 atoms, 70 k-points): 16 s (bands at 79 k-points) and 20 s (bands at 134 k-points) on 16 vCPUs (AMD EPYC).", "Our DFT code, r²SCAN single point with band energies, 3 runs (14 atoms, 70 k-points): from 20 s (bands at 5 k-points) to 22 s (bands at 10 k-points) on 4 vCPUs (AMD EPYC), summing to 63 s.", "Our DFT code, HSE06 single point with band energies (14 atoms, 48 k-points, bands at 6 k-points): 5.1 min on 16 vCPUs (AMD EPYC).", "Our DFT code, HSE06 single point (14 atoms, 48 k-points): 3.6 min on 16 vCPUs (AMD EPYC).", "Our DFT code, r²SCAN single point with band energies (14 atoms, 70 k-points, bands at 4 k-points): 19 s on 4 vCPUs (AMD EPYC).", "Our DFT code, r²SCAN DFPT Γ-point phonons, permittivity and Born charges with their ground state (14 atoms, 70 k-points, 270-point k-mesh for the density and further k-points of its own for the field's response): 5.3 min on 16 vCPUs (AMD EPYC).", "Our DFT code, r²SCAN DFPT Γ-point phonons with their ground state (14 atoms, 240 k-points): 2.6 min on 16 vCPUs (AMD EPYC).", "pydefect, finite-size charge corrections, 9 runs: 2 to 4 s each on 4 vCPUs, summing to 26 s.", "Its runs, timed or not, include those on the perfect crystal, and the semilocal search for the defect's structures."]}}